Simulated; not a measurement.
{"formula": "Ge5Te4S", "space_group": "Imm2", "property": "dielectric response", "method": {"name": "r²SCAN perturbation theory for the field, and r²SCAN+rVV10 finite displacements for the vibrations, at 0 K", "program": "dft", "known_error": "In our tests against measurements, in r²SCAN, electronic permittivities of main-group and closed-shell compounds were typically 4% too high (65 crystals)."}, "notes": ["In our tests on crystals that have gaps under 1.5 eV and no Pb or Bi, the electronic permittivity was up to 40% off.", "The indices and the reflectance, at normal incidence, hold well below the gap and above the vibrations, and the polarisability is by Clausius and Mossotti's relation. A single permittivity is a mean over directions, and the single index and the reflectance follow from the mean electronic permittivity. The principal indices are listed lowest first, and the birefringence is their spread.", "Tensors have x along a and y in the plane of a and b, and a Born tensor is that of the atom at its site's listed position, with a row for each direction of the field. An element's sites are numbered in the structure's order.", "The listed frequencies are harmonic, at Γ and transverse, with each degenerate set given once, and a negative one is imaginary. Stability away from Γ wasn't calculated.", "The values leave out spin–orbit coupling."], "caution": "Some of these results are doubtful; see the notes after them.", "structure": {"cell": {"a": 4.07, "b": 29.217, "c": 4.345}, "sites": [["Ge", "2a", 0, 0, 0], ["Ge", "4d", 0, 0.2, 0.0633], ["Ge", "4d", 0, 0.4055, 0.0676], ["Te", "4d", 0, 0.099, 0.1328], ["Te", "4d", 0, 0.3021, 0.1307], ["S", "2b", 0, 0.5, 0.1501]], "relaxed_in": "r²SCAN+rVV10", "starting_structure": "a calculated one from the Alexandria database"}, "values": {"static_permittivity": null, "electronic_permittivity": 38.5, "ionic_permittivity": null, "refractive_index": 6.21, "principal_refractive_indices": [5.509, 5.96, 7.048], "birefringence": 1.539, "reflectance_below_the_gap": 0.522, "electronic_polarisability_Å3_per_formula_unit": 57.1, "static_permittivity_tensor": null, "electronic_permittivity_tensor": [[35.5, 0, 0], [0, 49.7, 0], [0, 0, 30.3]], "born_charges_e": [{"site": "Ge1", "mean": 4.18, "tensor": [[4.15, 0, 0], [0, 6.95, 0], [0, 0, 1.43]]}, {"site": "Ge2", "mean": 5.13, "tensor": [[5.29, 0, 0], [0, 6.26, -0.17], [0, -0.03, 3.84]]}, {"site": "Ge3", "mean": 5.31, "tensor": [[5.54, 0, 0], [0, 6.08, 0.59], [0, 0.16, 4.3]]}, {"site": "Te1", "mean": -5.28, "tensor": [[-5.15, 0, 0], [0, -6.6, -0.21], [0, -0.05, -4.09]]}, {"site": "Te2", "mean": -4.98, "tensor": [[-5.24, 0, 0], [0, -5.88, -0.09], [0, 0.11, -3.81]]}, {"site": "S", "mean": -4.53, "tensor": [[-5.02, 0, 0], [0, -6.66, 0], [0, 0, -1.92]]}], "infrared_active_frequencies_cm-1": [-68, 38, 41, 43, 60, 63, 65, 71, 85, 86, 93, 94, 107, 109, 112, 127, 132, 143, 149, 153, 156, 183, 226], "permittivity_that_each_adds": null, "other_optical_frequencies_cm-1": [37, 58, 124, 124], "highest_polar_longitudinal_frequency_cm-1": 229}, "ground_state": {"method": "r²SCAN+rVV10", "program": "dft", "energy_above_hull_meV_per_atom": 73, "magnetic_order": "none"}, "notes_on_the_results": {"notes": ["The least direct gap is only 0.45 eV in r²SCAN, whose gaps are usually too narrow, so the electronic permittivity and the figures that follow from it may be too large. In our tests r²SCAN's ε∞ was 7% above measurement in GaAs, but 29% in Cu₂O, whose band edge has d states.", "The static permittivity is too unsure to count as a result. A vibration at Γ is imaginary, at 68i cm⁻¹, so in r²SCAN+rVV10 the crystal would distort, unless zero-point motion or heat holds it. The ions' response holds only at a minimum. Moving the atoms along the vibration at 68i cm⁻¹ would lower the space group to Cm. From the electrons and the real vibrations alone, the static permittivity would be 96.8 along a, 105 along b and 44.0 along c, with a mean of 82.0.", "The lowest optical vibration's kinetic energy is 66% Ge, 22% S and 12% Te, and the highest one's 72% S and 28% Ge.", "By site, the lowest vibration's kinetic energy is 60% Ge3, 22% S and 11% Te2.", "The remaining notes are on the crystal's structure and ground state.", "In r²SCAN+rVV10, a gap as narrow as this crystal's is often half the real one, or less."]}, "run_times": {"this_property": ["r²SCAN+rVV10 finite-difference Γ-point phonons with their ground state (10 atoms, 192 k-points): 5.4 min on 16 vCPUs (AMD EPYC).", "r²SCAN DFPT permittivity and Born charges with their ground state (10 atoms, 192 k-points, 1,152-point k-mesh for the density and further k-points of its own for the field's response): 3.5 min on 16 vCPUs (AMD EPYC).", "Together these used 2.4 vCPU-hours."]}}